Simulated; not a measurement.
{"title": "Dissociative adsorption, on bare Ir(111): TiCl₄ dissociates at its bond to Cl", "sort": "dissociative adsorption", "process": "Steps of this sort occur in chemical vapour and atomic layer deposition. These molecules and this surface are one of many combinations that were calculated for comparison, and need not be a working process.", "equation": "TiCl₄ → TiCl₃* + Cl*", "notation": "A star marks what is bound to the surface.", "surface": "bare Ir(111)", "molecules": ["TiCl₄, titanium tetrachloride"], "series": [{"series": "on several surfaces: TiCl₄ dissociates at its bond to Cl", "what_changes": "the surface", "here": "bare Ir(111)"}, {"series": "on bare Ir(111): MCl₄ dissociates at its bond to Cl", "what_changes": "the central atom M", "here": "Ti"}, {"series": "on bare Ir(111): TiL₄ dissociates at its bond to L", "what_changes": "the ligand L", "here": "Cl"}, {"series": "on bare Ir(111): TiCl₄ loses one Cl after another, the first as it arrives from the gas", "what_changes": "the number of ligands already lost", "here": 0}], "method": {"slab": "The slab was cut from the bulk crystal, with 4 atomic layers. The lowest 2 are held at the bulk's places. The cell has r²SCAN+rVV10's own lattice constants. For this record DFT relaxed all but the 32 held atoms of the slab's 64 (Ir₆₄), in a periodic cell of 10.84 by 10.84 Å at 120° (1.02 nm²) that is 27.5 Å high.", "dft": "Plane-wave PAW DFT in our DFT code, with a cutoff of 570 eV (around which the plane waves fade out), a 3×3 mesh of k-points shifted from Γ by 0.5 and 0.5 of a step, Gaussian smearing of 0.2 eV and a dipole correction. Each gas is one molecule in a box, at the same cutoff. Structures were converged on r²SCAN+rVV10's own forces, to 0.03 eV/Å unless a doubt says otherwise, by our optimiser, in which a learned potential only chooses the next point. Each energy is then a single point with a search for lower electronic states, magnetic ones included. The values in rev-vdW-DF2 and RPBE are such single points on r²SCAN+rVV10's structures, and not those methods' own minima or saddles. RPBE has no dispersion term, so can put a state that dispersion binds, as it does a large adsorbed molecule, far too high.", "search": "Paths were searched with the potential PET-MAD (PET-MAD-S 1.6, learned from r²SCAN without spin), with D3(BJ) added. From 6 choices of reacting atoms it relaxed 215 poses with the bonds half made, tried to climb from 32 of them to saddles, and drove the bonds from 20 other starts, and found 33 paths, repeats included. The choices were of these sorts: over one Ir atom; with the molecule's Ti brought to an Ir atom bonded to nine Ir, and its Cl to an Ir atom bonded to nine Ir; with only the ligand brought to an Ir atom bonded to nine Ir. A second learned potential made 178 further searches for saddles and relaxed 200 poses of the adsorbed gas. 2 of the lowest paths were then tried in DFT. The record gives one that runs downhill from the gas if there is one, and otherwise the lowest, preferring those without side reactions. Each saddle has a negative curvature in DFT, and was followed down on both sides. A lower path, or another reaction altogether, may exist. Any barrier between the gas and the path's start wasn't searched for in DFT.", "zero_point_terms": "They are harmonic, from the vibrations of 7 atoms at and around the reacting bonds, with all the others held. Each is for r²SCAN+rVV10's own states, and needn't suit a method whose value is between others.", "warnings": "The optimiser's points go through the program's interface for dynamics, which can warn of a trajectory's energy whenever the search jumps to an unrelated structure. A real change of electronic state at a given structure shows against its single point, and is then listed as a doubt."}, "known_errors": ["This sort of step missed our check against measurements. Against 10 barriers from the gas to the dissociation of H₂, CH₄ and NH₃ on elemental metals, derived from experiments, r²SCAN+rVV10 was off by 0.34 eV on average (55% of their mean size), and too low in 9. Of 24 differences over 0.3 eV between those cases, r²SCAN+rVV10 had the right sign in 24, and was off by 0.26 eV (35%) on average. Most of the references are for a rigid face, where ours relaxes. That of H₂ on Ru is on the way in from the gas, where ours is a later saddle. No precursor was checked.", "In 97 random steps of this kind, searched with one potential, a second search with twice the tries found a path more than 0.1 eV lower, or one with no barrier, in 16, where barriers averaged 0.9 eV. Three slower ones hadn't ended, and neither search can find a mechanism that wasn't among its routes.", "On our structures, mostly of non-metals, VASP's single points repeated 133 of r²SCAN+rVV10's barriers to 0.008 eV on average (1% of their mean size), and 159 reaction energies to 0.012 eV (1%). A finer k-mesh moved such values by under 0.01 eV on average (under 1%), and by 0.17 eV at most.", "Energies are electronic ones, extrapolated to no smearing, with no zero-point, thermal or entropy terms and no spin–orbit coupling. They hold for this slab and coverage, and the slab's size wasn't varied for this case."], "doubts": ["Some of these results are doubtful; see the notes after them."], "reacting_bonds": {"site_and_mechanism": "with the molecule's Ti brought to an Ir atom bonded to nine Ir, and its Cl to an Ir atom bonded to nine Ir", "bonds_to_break": ["Ti65–Cl66"], "pairs_that_the_search_drew_together": ["Ti65–Ir52", "Cl66–Ir51"]}, "outcome": "One saddle was found on the path.", "values": [{"quantity": "barrier", "definition": "The energy of the saddle less that of the path's start.", "eV": {"r²SCAN+rVV10": 0.33, "rev-vdW-DF2": 0.33, "RPBE": 0.34}, "agreement": "The slab's 2 methods with dispersion span 0.00 eV, or 0% of r²SCAN+rVV10's value.", "zero_point_term_to_add_eV": {"r²SCAN+rVV10": -0.02}}, {"quantity": "saddle's energy from the gas", "definition": "The energy of the saddle less that of the reactants apart. It's negative where the saddle lies below the gas's level.", "eV": {"r²SCAN+rVV10": -2.03, "rev-vdW-DF2": -1.49, "RPBE": 0.31}, "agreement": "The slab's 2 methods with dispersion agree on the sign, and span 0.54 eV, or 27% of r²SCAN+rVV10's value. RPBE, without dispersion, has the opposite sign to r²SCAN+rVV10.", "zero_point_term_to_add_eV": {"r²SCAN+rVV10": 0.01}}, {"quantity": "reverse barrier", "definition": "The energy of the saddle less that of the path's end.", "eV": {"r²SCAN+rVV10": 0.17, "rev-vdW-DF2": 0.14, "RPBE": 0.14}, "agreement": "The slab's 2 methods with dispersion span 0.03 eV, or 18% of r²SCAN+rVV10's value.", "zero_point_term_to_add_eV": {"r²SCAN+rVV10": -0.01}}, {"quantity": "adsorption energy", "definition": "The energy of the path's start less that of the reactants apart. It's negative where the gas binds, before it reacts. Only places near the reacting sites were searched.", "eV": {"r²SCAN+rVV10": -2.37, "rev-vdW-DF2": -1.81, "RPBE": -0.03}, "agreement": "The slab's 2 methods with dispersion agree on the sign, and span 0.56 eV, or 24% of r²SCAN+rVV10's value.", "zero_point_term_to_add_eV": {"r²SCAN+rVV10": 0.02}}, {"quantity": "reaction energy", "definition": "The energy of the path's end less that of the reactants apart. It's negative where the step releases energy. The product is the minimum in which this path ends, and may not be the lowest.", "eV": {"r²SCAN+rVV10": -2.2, "rev-vdW-DF2": -1.63, "RPBE": 0.17}, "agreement": "The slab's 2 methods with dispersion agree on the sign, and span 0.57 eV, or 26% of r²SCAN+rVV10's value. RPBE, without dispersion, has the opposite sign to r²SCAN+rVV10.", "zero_point_term_to_add_eV": {"r²SCAN+rVV10": 0.01}}, {"quantity": "reaction energy to the lowest product found", "definition": "The same equation's energy, to the lowest product of a separate search over sites and conformers, which a learned potential proposed and DFT relaxed. No path to that product was calculated. This case's series take this value. Its route or site, before it relaxed: with the molecule's Ti brought to an Ir atom bonded to nine Ir, and its Cl to an Ir atom bonded to nine Ir. In it Ti65 is bonded to Cl67, Cl68, Cl69, Ir49, Ir64 and Ir52; Cl66 is bonded to Ir62, Ir63 and Ir51.", "eV": {"r²SCAN+rVV10": -2.26, "rev-vdW-DF2": -1.67, "RPBE": 0.12}, "agreement": "The slab's 2 methods with dispersion agree on the sign, and span 0.59 eV, or 26% of r²SCAN+rVV10's value. RPBE, without dispersion, has the opposite sign to r²SCAN+rVV10."}], "rate_constants": {"about": "log₁₀ of rates in s⁻¹ over one saddle at one site, by harmonic transition-state theory. Each takes its method's energies, and r²SCAN+rVV10's quantum vibrations of the atoms that the zero-point terms cover, with those under 50 cm⁻¹ raised to that. The spread is that of the methods with dispersion. It isn't the whole error, since tunnelling, other paths, anharmonic motion and the other atoms' entropy are left out. None is given where a barrier is too low for the theory, or from a molecule that the method binds by under 3kT. They haven't been checked against measurements, and aren't rates of growth or etching.", "tables": [{"of": "From the path's start over the saddle. The molecule can desorb instead, so this doesn't rank gases by how readily they react.", "rates": [{"celsius": 100, "log10_per_second": {"r²SCAN+rVV10": 8.5, "rev-vdW-DF2": 8.6, "RPBE": null}, "spread_in_decades": 0.1}, {"celsius": 200, "log10_per_second": {"r²SCAN+rVV10": 9.4, "rev-vdW-DF2": 9.5, "RPBE": null}, "spread_in_decades": 0.1}, {"celsius": 300, "log10_per_second": {"r²SCAN+rVV10": 10.1, "rev-vdW-DF2": 10.1, "RPBE": null}, "spread_in_decades": 0.0}, {"celsius": 400, "log10_per_second": {"r²SCAN+rVV10": 10.5, "rev-vdW-DF2": 10.5, "RPBE": null}, "spread_in_decades": 0.0}]}, {"of": "Backwards from the path's end over the saddle.", "rates": [{"celsius": 100, "log10_per_second": {"r²SCAN+rVV10": 10.1, "rev-vdW-DF2": 10.5, "RPBE": 10.5}, "spread_in_decades": 0.4}, {"celsius": 200, "log10_per_second": {"r²SCAN+rVV10": 10.6, "rev-vdW-DF2": 10.9, "RPBE": 10.9}, "spread_in_decades": 0.3}, {"celsius": 300, "log10_per_second": {"r²SCAN+rVV10": 10.9, "rev-vdW-DF2": 11.2, "RPBE": 11.1}, "spread_in_decades": 0.3}, {"celsius": 400, "log10_per_second": {"r²SCAN+rVV10": 11.1, "rev-vdW-DF2": 11.4, "RPBE": 11.3}, "spread_in_decades": 0.3}]}]}, "notes": ["In the potential, 2 of the 33 paths that were found reached the product with no saddle."], "states": {"about": "All of these are r²SCAN+rVV10's, unless a key names another method. An atom's number is its place in the cell, and a bonded neighbour is any atom within about 1.3 times the sum of the covalent radii, which at a saddle can be a mere contact. Energies count from the surface before the step, with any arriving gas far away. An imaginary wavenumber is from DFT's curvature along a direction that the optimiser's model gave, so its size is a lower limit. Where a molecule has no bound empty level, its LUMO is a state of its box. A d band's centre is taken from 10 eV below the Fermi level to 5 eV above. The dipole is the whole cell's, and is positive where its positive end is on top.", "in_order": [{"state": "the surface before the step", "is": "a minimum", "bonded_neighbours_Å": {"Ir51": "9 Ir at 2.68 to 2.71", "Ir52": "9 Ir at 2.68 to 2.71"}, "bader_charges_e": {"Ir51": -0.07, "Ir52": -0.07}, "work_function_eV": 5.63, "d_band_centres_from_the_fermi_level_eV": {"Ir51": -2.39, "Ir52": -2.39}, "dipole_e_Å": 0.01}, {"state": "the arriving gas", "is": "a molecule of TiCl₄", "lengths_Å": {"Ti65–Cl66": 2.17}, "bonded_neighbours_Å": {"Ti65": "Cl69 2.17, Cl67 2.17, Cl66 2.17, Cl68 2.17", "Cl66": "Ti65 2.17"}, "bader_charges_e": {"Ti65": 2.03, "Cl66": -0.51}, "homo_lumo_gap_eV": {"r²SCAN+rVV10": 4.07}}, {"state": "the path's start", "is": "a minimum", "energy_eV": -2.37, "lengths_Å": {"Ti65–Cl66": 2.43, "Ti65–Ir52": 2.37, "Cl66–Ir51": 3.49}, "bonded_neighbours_Å": {"Ir51": "9 Ir at 2.66 to 2.74", "Ir52": "Ti65 2.37, 9 Ir at 2.66 to 2.83", "Ti65": "Cl68 2.21, Cl69 2.40, Cl67 2.43, Cl66 2.43, Ir52 2.37, Ir64 2.97", "Cl66": "Ir63 2.41, Ti65 2.43"}, "bader_charges_e": {"Ir51": -0.04, "Ir52": -0.38, "Ti65": 1.84, "Cl66": -0.49, "sum over the atoms from the gas": -0.2}, "work_function_eV": 5.68, "dipole_e_Å": -0.02, "other_bonds_since_the_reactants": "Ir49–Cl67, Ir63–Cl66, Ir64–Ti65 and Ir64–Cl69 formed"}, {"state": "the saddle", "is": "a saddle", "energy_eV": -2.03, "lengths_Å": {"Ti65–Cl66": 3.08, "Ti65–Ir52": 2.36, "Cl66–Ir51": 2.53}, "imaginary_wavenumber_per_cm": 80, "bonded_neighbours_Å": {"Ir51": "Cl66 2.53, 9 Ir at 2.66 to 2.79", "Ir52": "Ti65 2.36, 9 Ir at 2.68 to 2.81", "Ti65": "Cl68 2.21, Cl69 2.32, Cl67 2.32, Ir52 2.36, Ir49 2.96, Ir64 3.03", "Cl66": "Ir63 2.45, Ir51 2.53"}, "bader_charges_e": {"Ir51": 0.05, "Ir52": -0.38, "Ti65": 1.82, "Cl66": -0.42, "sum over the atoms from the gas": -0.17}, "work_function_eV": 5.51, "dipole_e_Å": 0.07, "other_bonds_since_the_reactants": "Ir49–Ti65, Ir49–Cl67, Ir63–Cl66, Ir64–Ti65 and Ir64–Cl69 formed"}, {"state": "the path's end", "is": "a minimum", "energy_eV": -2.2, "lengths_Å": {"Ti65–Cl66": 3.89, "Ti65–Ir52": 2.37, "Cl66–Ir51": 2.52}, "bonded_neighbours_Å": {"Ir51": "Cl66 2.52, 9 Ir at 2.63 to 2.80", "Ir52": "Ti65 2.37, 9 Ir at 2.68 to 2.81", "Ti65": "Cl68 2.21, Cl69 2.30, Cl67 2.30, Ir52 2.37, Ir49 2.82, Ir64 2.93", "Cl66": "Ir62 2.45, Ir51 2.52, Ir63 2.53"}, "bader_charges_e": {"Ir51": 0.04, "Ir52": -0.39, "Ti65": 1.81, "Cl66": -0.37, "sum over the atoms from the gas": -0.13}, "work_function_eV": 5.44, "dipole_e_Å": 0.11, "other_bonds_since_the_reactants": "Ir49–Ti65, Ir49–Cl67, Ir62–Cl66, Ir63–Cl66, Ir64–Ti65 and Ir64–Cl69 formed"}]}, "structures": {"about": "Positions in Å of the reacting groups and the atoms that hold them, with the vacuum along +z. The slab is periodic in its plane, so two bonded atoms may be printed a cell apart. The minima and saddles are r²SCAN+rVV10's.", "the path's start": "Ir49 0.00 6.30 12.65; Ir51 2.74 1.56 12.56; Ir52 1.41 3.91 12.64; Ir62 1.36 -0.80 12.55; Ir63 0.00 1.53 12.64; Ir64 -1.42 3.90 12.66; Ti65 0.57 3.94 14.86; Cl66 0.29 1.53 15.04; Cl67 0.27 6.34 15.04; Cl68 2.26 3.94 16.29; Cl69 -1.82 3.93 15.03", "the saddle": "Ir49 -0.01 6.31 12.67; Ir51 2.72 1.59 12.61; Ir52 1.40 3.94 12.60; Ir62 1.35 -0.84 12.54; Ir63 0.00 1.54 12.59; Ir64 -1.41 3.90 12.67; Ti65 0.68 4.38 14.80; Cl66 1.27 1.37 14.67; Cl67 0.10 6.61 15.09; Cl68 2.31 4.24 16.30; Cl69 -1.47 3.61 15.13", "the path's end": "Ir49 0.00 6.32 12.68; Ir51 2.75 1.59 12.59; Ir52 1.40 3.92 12.63; Ir62 1.35 -0.83 12.59; Ir63 -0.03 1.55 12.57; Ir64 -1.41 3.90 12.68; Ti65 0.55 4.50 14.77; Cl66 1.37 0.71 14.50; Cl67 0.11 6.73 15.12; Cl68 1.96 3.84 16.33; Cl69 -1.53 3.60 15.14"}, "notes_on_the_results": {"doubts": ["Another proposed path, which might be lower, came to nothing in DFT. The saddles that were found don't join the two ends."]}, "run_times": ["search for the step's paths with the learned potential PET-MAD and D3(BJ) (69 atoms): 2,865 s on 16 vCPUs (AMD EPYC).", "first guesses at the step's saddles with the learned potential PET-MAD and D3(BJ) (69 atoms): 287 s on 16 vCPUs (AMD EPYC).", "searches for saddles and their ends with a learned potential, and not DFT, 3 runs (69 atoms): 16 to 321 s each on one shared H100.", "turning groups about their bonds, with no energies: 2 s on 4 vCPUs (AMD EPYC).", "relaxations with a learned potential, and not DFT, 2 runs (69 atoms): 31 to 35 s each on one shared H100.", "checks of the proposed structures with the learned potential PET-MAD and D3(BJ), 2 runs (69 atoms): 13 to 98 s each on 8 vCPUs (AMD EPYC).", "r²SCAN+rVV10 relaxation in our DFT code, with the learned potential PET-MAD choosing the steps, 9 runs (64 to 69 atoms): 142 to 784 s each on 16 vCPUs (AMD EPYC, Intel Xeon).", "r²SCAN+rVV10 single point in our DFT code, with a search for lower electronic states, 12 runs (64 to 69 atoms): 895 to 2,872 s each on 16 vCPUs (AMD EPYC, AMD EPYC 9755, Intel Xeon).", "r²SCAN+rVV10 relaxation of a molecule in our DFT code, with the learned potential PET-MAD choosing the steps (5 atoms): 52 s on 8 vCPUs (Intel Xeon).", "r²SCAN+rVV10 single point of a molecule in our DFT code, with a search for lower electronic states (5 atoms): 75 s on 8 vCPUs (Intel Xeon).", "r²SCAN+rVV10 search for saddles and their ends in our DFT code, with the learned potential PET-MAD choosing the steps (69 atoms): 22,637 s on 16 vCPUs (AMD EPYC).", "search for the lowest product with the learned potential PET-MAD and D3(BJ) (69 atoms): 208 s on 16 vCPUs (Intel Xeon).", "rev-vdW-DF2 single point in our DFT code, with a search for lower electronic states, 2 runs (64 to 69 atoms): 443 to 647 s each on 16 vCPUs (AMD EPYC, Intel Xeon).", "RPBE single point in our DFT code, with a search for lower electronic states, 2 runs (64 to 69 atoms): 316 to 446 s each on 16 vCPUs (AMD EPYC).", "rev-vdW-DF2 single point of a molecule in our DFT code, with a search for lower electronic states (5 atoms): 28 s on 8 vCPUs (AMD EPYC).", "RPBE single point of a molecule in our DFT code, with a search for lower electronic states (5 atoms): 17 s on 8 vCPUs (AMD EPYC).", "rev-vdW-DF2 single points on 3 structures in our DFT code, with a search for lower electronic states (69 atoms): 1,123 s on 16 vCPUs (AMD EPYC).", "RPBE single points on 3 structures in our DFT code, with a search for lower electronic states (69 atoms): 1,174 s on 16 vCPUs (AMD EPYC).", "r²SCAN+rVV10 force constants by finite differences in our DFT code, 4 runs (64 to 69 atoms): 335 to 2,514 s each on 16 vCPUs (AMD EPYC, Intel Xeon).", "r²SCAN+rVV10 force constants by finite differences in our DFT code (5 atoms): 105 s on 8 vCPUs (AMD EPYC)."]}